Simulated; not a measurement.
{"formula": "Sb5O6(PO4)", "space_group": "P2_12_12_1", "property": "Mössbauer parameters", "of": {"nucleus": "121Sb"}, "method": {"name": "r²SCAN", "program": "dft", "known_error": "In our tests its isomer shifts missed 16 measured ones by 0.5 mm/s on average, and its quadrupole couplings missed 83 measured ones of various elements, three of them Sb's, by 10% in the median."}, "notes": ["The parameters are for atoms at rest. Velocities are for the γ ray of 37.13 keV. The coupling is eQVzz, for the ground level's tabulated quadrupole moment Q of −543 mb (Stone, IAEA, INDC(NDS)-0833, 2021). A site's number counts its element's sites in the structure's order.", "The isomer shift is against InSb, from the density at the nucleus by a straight line that is fitted to the measured shifts of 16 sites. In our tests that line put InSb itself at +0.47 mm/s, and not at zero. How well it ranks similar crystals hasn't been tested.", "Spin–orbit coupling is left out, which can move the gradients at and beside Sb. In our tests it moved some heavy elements' by next to nothing, and Bi's in Bi₂Se₃ by over half.", "The remaining notes are on the crystal's structure and ground state.", "The gap in r²SCAN is typically 20 to 30% too narrow, by our tests."], "structure": {"cell": {"a": 6.838, "b": 7.187, "c": 20.028}, "sites": [["Sb", "4a", 0.0903, 0.2305, 0.1456], ["Sb", "4a", 0.0915, 0.4957, 0.8047], ["Sb", "4a", 0.1092, 0.5339, 0.5004], ["Sb", "4a", 0.1244, 0.7232, 0.1886], ["Sb", "4a", 0.1493, 0.979, 0.8393], ["P", "4a", 0.0967, 0.0952, 0.5271], ["O", "4a", 0.0323, 0.9803, 0.3434], ["O", "4a", 0.0674, 0.6308, 0.2803], ["O", "4a", 0.0668, 0.1767, 0.5973], ["O", "4a", 0.0764, 0.4707, 0.9944], ["O", "4a", 0.1127, 0.2611, 0.4757], ["O", "4a", 0.1215, 0.6288, 0.4099], ["O", "4a", 0.1546, 0.09, 0.7463], ["O", "4a", 0.1502, 0.454, 0.7025], ["O", "4a", 0.2166, 0.0222, 0.0222], ["O", "4a", 0.2256, 0.737, 0.7999]], "relaxed_in": "r²SCAN", "starting_structure": "a measured one from the Crystallography Open Database"}, "values": {"sites": {"Sb1": {"isomer_shift_mm_per_s": -3.26, "quadrupole_coupling_mm_per_s": 16.84, "Vzz_1e21_V_per_m2": -38.4, "asymmetry": 0.14, "Vzz_axis": "at 51° to its shortest bond (to O)"}, "Sb2": {"isomer_shift_mm_per_s": -5.13, "quadrupole_coupling_mm_per_s": 16.65, "Vzz_1e21_V_per_m2": -38.0, "asymmetry": 0.38, "Vzz_axis": "at 38° to its shortest bond (to O)"}, "Sb3": {"isomer_shift_mm_per_s": -4.41, "quadrupole_coupling_mm_per_s": 17.25, "Vzz_1e21_V_per_m2": -39.4, "asymmetry": 0.49, "Vzz_axis": "at 33° to its shortest bond (to O)"}, "Sb4": {"isomer_shift_mm_per_s": -5.31, "quadrupole_coupling_mm_per_s": 17.65, "Vzz_1e21_V_per_m2": -40.3, "asymmetry": 0.09, "Vzz_axis": "at 38° to its shortest bond (to O)"}, "Sb5": {"isomer_shift_mm_per_s": -4.7, "quadrupole_coupling_mm_per_s": 16.35, "Vzz_1e21_V_per_m2": -37.3, "asymmetry": 0.24, "Vzz_axis": "at 40° to its shortest bond (to O)"}}, "mean_isomer_shift_mm_per_s": -4.56}, "ground_state": {"method": "r²SCAN", "program": "dft", "energy_above_hull_meV_per_atom": 6, "magnetic_order": "none"}, "notes_on_the_results": {"notes": ["By Löwdin's projections, Sb1's valence shell holds 1.69 s and 1.90 p electrons, of which the p orbital along the axis of Vzz holds 0.87 electrons, and the two across it 0.52 each on average; Sb3's valence shell holds 1.71 s and 1.80 p electrons, of which the p orbital along the axis of Vzz holds 0.81 electrons, and the two across it 0.50 each on average; Sb4's valence shell holds 1.73 s and 1.82 p electrons, of which the p orbital along the axis of Vzz holds 0.81 electrons, and the two across it 0.51 each on average. These counts move charge from anions to cations, so they compare only between sites with like neighbours, and to about 0.03 electron. In our tests such counts followed large changes of a gradient, but not always those of about 10%. In a few test crystals an s electron was worth about −19 mm/s of shift, and a p electron +1."]}, "run_times": {"this_property": ["r²SCAN single point with electric field gradients (64 atoms, 50 k-points): 91 s on 16 vCPUs (AMD EPYC).", "r²SCAN single point (64 atoms, 50 k-points): 3.0 min on 16 vCPUs (AMD EPYC).", "Together these used 73 vCPU-minutes."]}}